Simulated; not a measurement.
{"formula": "ZnCo2O4", "space_group": "Fd-3m", "property": "relaxed structure and formation energy", "method": {"name": "r²SCAN+U (U = 2.3 eV on Co)", "program": "dft", "known_error": "On oxides and halides with a U in our tests, it missed measured formation enthalpies by 0.03 eV per atom and volumes by 1% on average. Its competing phases and elements may have used any of our builds. Put on one zero, their energies agreed within 0.13 meV per atom in nine of ten, but about one magnetic run in fifty ended in another state."}, "notes": ["A learned potential took the relaxation's first steps, and DFT finished it. No distortion of lower symmetry was looked for, except any that an order of spins or orbitals brings, so the crystal may be unstable against one.", "The energies of the metals with a U, and of O₂, F₂ and Cl₂, each have a shift that is fitted to measured formation enthalpies.", "The formation energy is relative to hcp Zn, Co's fitted energy and O₂'s fitted energy.", "The relaxed crystal is itself among the listed phases, one from the Materials Project.", "In a compound of low-spin Fe, Co or Ni without moments, the gap in r²SCAN+U can be too wide as well as too narrow."], "structure": {"origin_choice": 2, "cell": {"a": 8.068}, "sites": [["Zn", "8a", 0.125, 0.125, 0.125], ["Co", "16d", 0.5, 0.5, 0.5], ["O", "32e", 0.2638, 0.2638, 0.2638]], "relaxed_in": "r²SCAN+U (U = 2.3 eV on Co)", "before_relaxation": {"source": "a calculated one from the Materials Project", "space_group": "Fd-3m", "origin_choice": 2, "cell": {"a": 8.067}, "sites": [["Zn", "8a", 0.125, 0.125, 0.125], ["Co", "16d", 0.5, 0.5, 0.5], ["O", "32e", 0.2641, 0.2641, 0.2641]]}}, "values": {"formation_energy_eV_per_atom": -1.439, "energy_above_hull_meV_per_atom": 0, "band_gap_eV": 2.62, "gap_is_direct": false, "least_direct_gap_eV": 2.69, "density_g_per_cm3": 6.25, "volume_Å3_per_atom": 9.38, "magnetic_order": "none", "dimensions_of_bonding": 3, "is_polar": false, "nearest_neighbours_Å": {"Co–O": 1.91, "Zn–O": 1.94}, "neighbours": {"Zn": "4 O at 1.94 Å [ZnO₄ tetrahedron]", "Co": "6 O at 1.91 Å [CoO₆ octahedron, angles 83 to 97°]", "O": "3 Co at 1.91 Å and 1 Zn at 1.94 Å"}, "shortest_distances_of_other_pairs_Å": {"Co–Co": 2.85, "Zn–Co": 3.34, "Zn–Zn": 3.49}, "lowest_mixture_of_other_formulas": [{"formula": "Zn5Co19O32", "space_group": "R3m", "share_of_atoms": 0.842, "formation_energy_eV_per_atom": -1.39, "structure_is_from": "the Materials Project"}, {"formula": "ZnO", "space_group": "P6_3mc", "share_of_atoms": 0.135, "formation_energy_eV_per_atom": -1.71, "structure_is_from": "the Materials Project"}, {"formula": "O2", "share_of_atoms": 0.023}], "energy_above_that_mixture_meV_per_atom": -37}, "measured": ["Measured on Zn(CoO2)2 (Fd-3m): band gap 1.3 eV (film, x-ray photoemission and absorption with optical spectroscopy).", "Measured on ZnCo2O4 (Fd-3m): optical gap 2.26 eV (film, optical transmission)."], "notes_on_the_results": {"notes": ["The hull is built from a list of measured and predicted phases of these elements, in the same method. Most of those were relaxed by a learned potential and then loosely by DFT, which in a few left the potential's cell as it was. Where a further search of such a phase's structure and magnetic order ended lower and lowers the hull, that result counts.", "Through its 4 O, Zn shares corners with 12 Co. Through its 6 O, Co shares edges with 6 Co, and corners with 6 Zn.", "Learned potentials relaxed some other structures of this formula and put them higher, and DFT didn't calculate them. The nearest are in space groups Imma and Cmcm, and are estimated to lie about 175 and 185 meV per atom higher.", "This is the lowest state found from five collinear starts. With the two compared states relaxed and with the full k-points, this state lies 601 meV per Co below parallel spins. Of the final runs with clear moments, the lowest is antiferromagnetic, with moments of up to 3.0 μB, and lies 591 meV per Co above the ground state.", "Occupations of the d shells' natural orbitals, out of 1 for each spin, with U = 2.3 eV on Co: Co, 0.99 × 3, 0.33 × 2 in both spins.", "A run that starts from free atoms' orbitals, with high parallel spins, ends instead in a metal with moments of 2.9 μB. That lies 343 meV per atom above the lowest state that a search of the orbitals finds, with both on a starting guess that a learned potential had relaxed and DFT hadn't.", "The band gap is indirect, from a point near k = (0.68, 0.68, 0) to a point near k = (0.89, 0, 0). The least direct gap lies at a point near k = (0.89, 0, 0). Here k is in the reciprocal axes of the conventional cell."]}, "run_times": {"relaxation_and_ground_state": ["r²SCAN+U single point, 16 runs: from 3 s (14 atoms, 4×4×4 k-mesh, light settings) to 63 s (14 atoms, 5×5×5 k-mesh, spin-polarised, light settings) on 4 vCPUs (AMD EPYC), summing to 5.2 min.", "r²SCAN+U single point (28 atoms, 150 k-points, spin-polarised): 33 s on 16 vCPUs (AMD EPYC).", "r²SCAN+U search for the lowest filling of the orbitals, 2 runs (14 atoms, spin-polarised, light settings): 2.0 min (3×3×3 k-mesh) and 4.6 min (16 k-points) on 4 vCPUs (AMD EPYC).", "r²SCAN+U relaxation, 2 runs (14 atoms): 6 s (4×4×4 k-mesh, 5 steps) and 50 s (5×5×5 k-mesh, spin-polarised, 11 steps) on 4 vCPUs (AMD EPYC).", "r²SCAN+U relaxation, 4 runs (spin-polarised): from 17 s (14 atoms, 5×5×5 k-mesh, 5 steps) to 52 s (14 atoms, 288 k-points, 2 steps) on 16 vCPUs, summing to 2.3 min.", "r²SCAN+U single point with band energies, 3 runs (14 atoms, 7×7×7 k-mesh): from 5 s (bands at 13 k-points) to 7 s (bands at 34 k-points) on 4 vCPUs (AMD EPYC), summing to 17 s.", "Together these used 98 vCPU-minutes."]}}